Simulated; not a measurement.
{"formula": "Sc3AlN", "space_group": "Pm-3m", "property": "orbital make-up of the electronic states", "method": {"name": "r²SCAN, with Löwdin's projections of the states", "program": "our DFT code", "known_error": "In our tests on 61 crystals, our DFT code and VASP agreed within 0.05 eV on a centre and 1 point on a share nine times in ten, but another choice of orbitals often changes a share by 10 to 60% of itself, and typically moves a centre by 0.1 eV, or by 0.3 for an early metal's d and 0.7 for a metal's p."}, "notes": ["Our DFT code projects the states on free atoms' orbitals, made orthogonal by Löwdin's method, and our own script averages over energy, so counts and shares are approximate.", "A shell's centre is the mean energy of the middle 80% of its filled states, over all its element's atoms, and its marks are the means around their 10% and 90% points. Its count includes its share of the bonds, so a formally empty shell has one too.", "What a shell has below the lowest energy that is counted, as in the 2s bands of N, O and F, is left out, so its count can be short.", "Energies are from the Fermi level, and states are counted down to −12 eV. A shell may have gaps between its marks, so its centre is a mean and needn't be a level. Weight in a distant band can pull a mark far out, and the centre too.", "Densities of states are of both spins, and are converged to about 5%, except beside narrow peaks and in dips. Those at the Fermi level are averaged over about 0.1 eV, so beside a steep edge they take in its tail.", "The rest of the states lies in shells that aren't named, such as most elements' outer s, or in no orbital, as between the atoms. Most metals' empty p shells aren't projected on, so their neighbours' counts and shares take in part of that weight.", "The d shell of Sc is wide enough to take in part of the neighbours' states, so its weight in the filled states and at the Fermi level can be too high."], "structure": {"cell": {"a": 4.404}, "sites": [["Sc", "3c", 0, 0.5, 0.5], ["Al", "1a", 0, 0, 0], ["N", "1b", 0.5, 0.5, 0.5]], "relaxed_in": "r²SCAN", "starting_structure": "a calculated one, made by putting other elements into a structure from the Materials Project or the Crystallography Open Database and relaxing it with the learned potential PET-OMat"}, "values": {"filled_shells": {"Sc 3d": {"electrons_per_atom": 1.8, "centre_eV": -2.31, "lower_mark_eV": -5.2, "upper_mark_eV": -0.3}, "Al 3p": {"electrons_per_atom": 2.8, "centre_eV": -1.96, "lower_mark_eV": -3.9, "upper_mark_eV": -1.2}, "N 2p": {"electrons_per_atom": 4.2, "centre_eV": -4.51, "lower_mark_eV": -5.7, "upper_mark_eV": -3.5}}, "states_at_the_fermi_level_per_eV_per_atom": 0.48, "mean_states_per_eV_per_atom_in_ranges_from_the_fermi_level": {"−1.5 to 0 eV": 0.43, "−0.3 to 0 eV": 0.39, "0 to 0.3 eV": 0.52, "0 to 1.5 eV": 0.95}, "shares_at_the_fermi_level_percent": {"Sc 3d": 94, "N 2p": 1, "the rest": 5}, "states_at_the_fermi_level_per_eV_per_atom_of_its_element": {"Sc 3d": 0.75, "Al 3p": 0.01, "N 2p": 0.02}}, "ground_state": {"method": "r²SCAN", "program": "our DFT code", "energy_above_hull_meV_per_atom": 0, "magnetic_order": "none"}, "notes_on_the_results": {"notes": ["Within 1.5 eV of the Fermi level the density of states, per eV and atom and averaged over about 0.1 eV, is highest (2.22) at +1.40 eV. Within 1.5 eV of the Fermi level it is lowest (0.079) at −0.80 eV."]}, "run_times": {"this_property": ["Our DFT code, r²SCAN single point with density of states (5 atoms, 8×8×8 k-mesh, 15×15×15 k-mesh for the density of states): 6 s on 4 vCPUs (AMD EPYC)."]}}